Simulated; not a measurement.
{"property": "binding energies and charge levels of a defect pair", "host": "monoclinic HfO₂", "formula": "HfO2", "space_group": "P2_1/c", "defect": "N on a site of O next to Sc on a site of Hf", "symbol": "N_O–Sc_Hf", "method": "The defects' values and the gaps are calculated by DFT, and not measured. The main ones are the hybrid HSE06's, with PBE0's and r²SCAN's beside them where those were obtained. The program is the DFT code, a plane-wave PAW code, at 420 eV, with one mean-value k-point in each supercell. In every functional the cell is held at r²SCAN's lattice, and the host's sites and the distances between them are r²SCAN's. At each charge r²SCAN relaxed many starts in the small cell (sites, bonds made or broken, spins and random moves), and the best of those in the main cell. HSE06 then relaxed the best few at the charges that might be stable, with further starts where a carrier might settle on one atom. PBE0, whose gap is wider, relaxed HSE06's lowest states again. Charged cells have Kumagai and Oba's correction (Phys. Rev. B 89, 195205), by our own code, with the static permittivity. Band edges are the perfect crystal's in the same functional, a hybrid's from a coarse mesh plus r²SCAN's change to a fine one, and they aren't shifted to the measured gap. As a check of the size, r²SCAN's lowest structures were relaxed again in the large cell. There is no spin–orbit coupling, dispersion term or vibrational energy. Each run's spin is collinear and fixed. Open shells with no net spin were tried only on dangling bonds in a covalent crystal, or where some moments had turned over by themselves. Holes on separate anions were mostly tried only with parallel spins, so their net spin is undecided.", "known_error": "Against 60 measured levels of pairs, most of them in Si and none a deep one in an oxide, this method's HSE06 missed by 0.09 eV on average and by at most 0.42, so close levels or spins may be in the wrong order, and 14 of the 60 came out metastable or at or beyond a band's edge. Against 18 measured binding energies HSE06 missed by 0.21 eV on average and by at most 0.74, nearly always binding too strongly. Other functionals' values weren't checked against measurements. Levels in wide-gap oxides and nitrides are probably less sure, since they move with the share of exact exchange. The large cell moved about 95% of r²SCAN's levels and bindings by 0.09 eV or less, though it tends to move a layered host's further. Searching 61 defects again, with three times the random moves, found a lower state in HSE06 for 5 of them, by 0.2 to 0.5 eV, and at 7 of 183 stable charges.", "definitions": "The two parts are nearest neighbours of their kinds of site, except where an atom has left its site and joins them, and an interstitial lies beside its partner or on an atom beside it. A binding energy is the separate parts' energy less the pair's, so it's positive where they attract. At a fixed charge the parts share it in the cheapest way that their counted states allow, which may leave a hole (h⁺) or an electron (e⁻) to the crystal. At a given Fermi level each has its own stable charge, and electrons come and go at that level. A neutral defect is the lowest of its neutral state and its charged ones with their carriers given to the crystal, at the band's edge or self-trapped. Each charge has the lowest sites, shape and spin that were found for it, so a level may join states on unlike sites. Levels are thermodynamic. Stable charges, structures and unlabelled values are HSE06's. A level at or just beyond an edge is of a localised state, and may lie inside the real gap, above all where HSE06's is too narrow. Another functional's values are for the same charges, from its own valence band, and may lie outside its own gap. They're left out where no such state was obtained in it, or its lowest isn't counted. A state isn't counted if a carrier has over 30% of its weight spread on the far half of the atoms, so shallow, hydrogen-like levels are missing, and such a donor or acceptor shows as charged across the gap. Nor is one in which the host breaks down at an extreme charge, by joining its anions with more holes than the parts bring or by further atoms leaving their sites, though most that have a milder charge's shape do count, as do most pairs with v_O at +2. Such states weren't searched in full. A state's energy is its cell's less the perfect cell's, with its electrons exchanged at the valence band's top and no reservoir for its atoms. Its nearest atoms are in Å from its middle. An atom's moment is the spin in its share of the cell, which can be a neighbour's dangling bond's. A small v is a vacancy.", "notes_with_values_in_HSE06_unless_they_name_another_method": ["Some of these results are doubtful; see the notes after them."], "band_gap_eV": {"HSE06": 5.69, "PBE0": 6.45, "r2SCAN": 4.59}, "binding_energies": {"at_fixed_charge": [{"reaction": "N_O(+4) + Sc_Hf(0) → N_O–Sc_Hf(+4)", "binding_eV": {"HSE06": 1.85, "PBE0": 1.85}}, {"reaction": "N_O(+4) + Sc_Hf(-1) → N_O–Sc_Hf(+3)", "binding_eV": {"HSE06": 1.46, "PBE0": 1.47, "r2SCAN": 1.43, "r2SCAN_in_the_large_cell": 1.45}}, {"reaction": "N_O(+3) + Sc_Hf(-1) → N_O–Sc_Hf(+2)", "binding_eV": {"HSE06": 1.28, "PBE0": 1.29, "r2SCAN": 1.3, "r2SCAN_in_the_large_cell": 1.32}}, {"reaction": "N_O(+2) + Sc_Hf(-1) → N_O–Sc_Hf(+1)", "binding_eV": {"HSE06": 0.85, "PBE0": 0.86, "r2SCAN": 0.83, "r2SCAN_in_the_large_cell": 0.83}}, {"reaction": "N_O(-1) + Sc_Hf(-1) → N_O–Sc_Hf(-2)", "binding_eV": {"HSE06": -0.39, "PBE0": -0.39, "r2SCAN": -0.37, "r2SCAN_in_the_large_cell": -0.38}}], "by_fermi_level_in_HSE06": [{"fermi_level": "the host's own trapped hole's", "reaction": "N_O(+6) + Sc_Hf(+1) + 3 e⁻ → N_O–Sc_Hf(+4)", "doubt": "Undecided, since in HSE06 it would move by -1.1 eV with the rearranged states that aren't counted.", "binding_eV": {"HSE06": 1.15}}, {"fermi_level": "mid-gap", "reaction": "N_O(-1) + Sc_Hf(-1) → N_O–Sc_Hf(-2)", "binding_eV": {"HSE06": -0.39}}, {"fermi_level": "the conduction band's bottom", "reaction": "N_O(-1) + Sc_Hf(-1) → N_O–Sc_Hf(-2)", "binding_eV": {"HSE06": -0.39}}], "between_neutral_defects_in_HSE06": {"binding_eV": {"HSE06": 1.66}, "with_their_carriers_in_the_crystal": []}, "further_apart_in_r2SCAN": {"charge": -2, "about": "Some pairings beyond nearest neighbours, on the nearest pair's kinds of site, each relaxed once at its spin, with no search. A negative energy means that it's bound more strongly.", "pairings": [{"sites_apart_Å": 3.84, "energy_above_the_nearest_pair_eV": {"r2SCAN": -0.2}}, {"sites_apart_Å": 4.02, "energy_above_the_nearest_pair_eV": {"r2SCAN": -0.18}}, {"sites_apart_Å": 4.24, "energy_above_the_nearest_pair_eV": {"r2SCAN": -0.2}}, {"sites_apart_Å": 4.36, "energy_above_the_nearest_pair_eV": {"r2SCAN": -0.22}}, {"sites_apart_Å": 4.45, "energy_above_the_nearest_pair_eV": {"r2SCAN": -0.2}}, {"sites_apart_Å": 4.49, "energy_above_the_nearest_pair_eV": {"r2SCAN": -0.16}}, {"sites_apart_Å": 4.6, "energy_above_the_nearest_pair_eV": {"r2SCAN": -0.2}}, {"sites_apart_Å": 4.92, "energy_above_the_nearest_pair_eV": {"r2SCAN": -0.23}}]}}, "stable_charges_in_HSE06": [4, 3, 2, 1, -2], "charge_transition_levels": [{"transition": "(+4/+3)", "above_valence_band_eV": {"HSE06": 0.95, "PBE0": 1.32, "r2SCAN": 0.23, "r2SCAN_in_the_large_cell": 0.24}, "below_conduction_band_in_HSE06_eV": 4.74}, {"transition": "(+3/+2)", "above_valence_band_eV": {"HSE06": 1.5, "PBE0": 1.88, "r2SCAN": 0.64, "r2SCAN_in_the_large_cell": 0.64}, "below_conduction_band_in_HSE06_eV": 4.19}, {"transition": "(+2/+1)", "above_valence_band_eV": {"HSE06": 1.63, "PBE0": 2.01, "r2SCAN": 0.83, "r2SCAN_in_the_large_cell": 0.83}, "below_conduction_band_in_HSE06_eV": 4.06}, {"transition": "(+1/-2)", "above_valence_band_eV": {"HSE06": 2.13, "PBE0": 2.52, "r2SCAN": 1.33, "r2SCAN_in_the_large_cell": 1.34}, "below_conduction_band_in_HSE06_eV": 3.56}], "levels_of_metastable_charges_between": [{"transition": "(+1/0)", "above_valence_band_eV": {"HSE06": 2.2, "r2SCAN": 1.47}, "below_conduction_band_in_HSE06_eV": 3.48}, {"transition": "(0/-1)", "above_valence_band_eV": {"HSE06": 2.18, "r2SCAN": 1.22}, "below_conduction_band_in_HSE06_eV": 3.51}, {"transition": "(-1/-2)", "above_valence_band_eV": {"HSE06": 2.0, "r2SCAN": 1.3}, "below_conduction_band_in_HSE06_eV": 3.68}], "parts_alone": {"N_O": {"stable_charges_in_HSE06": [6, 5, 4, 2, -1], "charge_transition_levels": [{"transition": "(+6/+5)", "above_valence_band_eV": {"HSE06": 0.22, "PBE0": 0.6, "r2SCAN": -0.72, "r2SCAN_in_the_large_cell": -0.7}, "below_conduction_band_in_HSE06_eV": 5.47}, {"transition": "(+5/+4)", "above_valence_band_eV": {"HSE06": 0.53, "PBE0": 0.91, "r2SCAN": -0.15, "r2SCAN_in_the_large_cell": -0.15}, "below_conduction_band_in_HSE06_eV": 5.15}, {"transition": "(+4/+2)", "above_valence_band_eV": {"HSE06": 1.26, "PBE0": 1.64, "r2SCAN": 0.43, "r2SCAN_in_the_large_cell": 0.42}, "below_conduction_band_in_HSE06_eV": 4.43}, {"transition": "(+2/-1)", "above_valence_band_eV": {"HSE06": 1.71, "PBE0": 2.1, "r2SCAN": 0.93, "r2SCAN_in_the_large_cell": 0.94}, "below_conduction_band_in_HSE06_eV": 3.97}], "levels_of_metastable_charges_between": [{"transition": "(+4/+3)", "above_valence_band_eV": {"HSE06": 1.31, "PBE0": 1.7, "r2SCAN": 0.51, "r2SCAN_in_the_large_cell": 0.51}, "below_conduction_band_in_HSE06_eV": 4.37}, {"transition": "(+3/+2)", "above_valence_band_eV": {"HSE06": 1.21, "PBE0": 1.58, "r2SCAN": 0.35, "r2SCAN_in_the_large_cell": 0.33}, "below_conduction_band_in_HSE06_eV": 4.48}, {"transition": "(+2/+1)", "above_valence_band_eV": {"HSE06": 1.81, "PBE0": 2.2, "r2SCAN": 1.09, "r2SCAN_in_the_large_cell": 1.09}, "below_conduction_band_in_HSE06_eV": 3.87}, {"transition": "(+1/0)", "above_valence_band_eV": {"HSE06": 1.75, "PBE0": 2.12, "r2SCAN": 0.8, "r2SCAN_in_the_large_cell": 0.82}, "below_conduction_band_in_HSE06_eV": 3.94}, {"transition": "(0/-1)", "above_valence_band_eV": {"HSE06": 1.58, "PBE0": 1.98, "r2SCAN": 0.89, "r2SCAN_in_the_large_cell": 0.9}, "below_conduction_band_in_HSE06_eV": 4.11}]}, "Sc_Hf": {"stable_charges_in_HSE06": [1, 0, -1], "charge_transition_levels": [{"transition": "(+1/0)", "above_valence_band_eV": {"HSE06": 0.27, "PBE0": 0.65}, "below_conduction_band_in_HSE06_eV": 5.42}, {"transition": "(0/-1)", "above_valence_band_eV": {"HSE06": 0.56, "PBE0": 0.94}, "below_conduction_band_in_HSE06_eV": 5.13}]}}, "states": [{"method": "HSE06", "charge": 4, "stable_for_fermi_levels_eV": [0.0, 0.95], "net_spin_μB": 0, "structure": "One N lies between the sites, with 2 O at 1.24 to 1.25 Å, 1 Hf at 2.48 Å and 1 Sc at 2.68 Å. One Sc lies 0.40 Å from a 7-fold site of Hf, with 7 O at 2.00 to 2.36 Å and 1 N at 2.68 Å. A 3-fold site of O is empty, 2.21 Å from the N and 4.01 Å from the Sc. Those two atoms are 2.68 Å apart. Of the host's other atoms, these have drawn apart: O–Hf from 2.14 to 2.78 Å.", "energy_eV": {"HSE06": 13767.251}, "of_which_Kumagai_Oba_correction_eV": 1.08, "nearest_atoms": ["N 0.73 0.60 -0.03", "Sc -1.63 0.64 1.25", "O 0.49 -0.29 0.79", "O 0.15 1.67 0.26", "O -2.95 1.84 2.15", "O -2.42 -0.86 2.36", "O -0.50 1.34 2.86", "O -1.95 -0.81 -0.29", "O -2.29 1.79 -0.49", "O 2.91 -0.83 -0.42", "Hf 2.18 0.45 -2.03", "Hf -1.06 -2.41 -1.53", "Hf 1.77 -2.16 0.73", "O -0.05 -2.82 0.30", "O 1.21 -0.58 -3.54", "O 0.40 1.45 -2.30", "O 2.82 1.81 -0.53", "O 0.38 -3.67 -2.22", "O 2.24 1.82 2.06", "O -1.48 -0.87 -2.86", "O 2.71 -3.46 -0.51"], "next_state_found": {"method": "HSE06", "higher_by_eV": {"HSE06": 0.26}, "net_spin_μB": 0, "structure": "One O lies between the sites, with 1 N at 1.24 Å, 4 O at 2.13 to 2.66 Å and 2 Hf at 2.32 to 2.39 Å. One N lies between the sites, with 2 O at 1.22 to 1.24 Å, 1 Sc at 2.19 Å and 1 Hf at 2.92 Å. One Sc lies 0.50 Å from a 7-fold site of Hf, with 6 O at 1.98 to 2.68 Å and 1 N at 2.19 Å. A 3-fold site of O is empty, 1.95 Å from the O, 1.42 Å from the N and 2.41 Å from the Sc. A 3-fold site of O is empty, 1.07 Å from the O, 2.30 Å from the N and 4.09 Å from the Sc. The two empty sites are 2.79 Å apart."}}, {"method": "HSE06", "charge": 3, "stable_for_fermi_levels_eV": [0.95, 1.5], "net_spin_μB": 1, "structure": "One N lies between the sites, with 2 O at 1.33 to 1.35 Å, 1 Hf at 2.43 Å and 1 Sc at 2.56 Å. One Sc lies on a 7-fold site of Hf, with 7 O at 2.04 to 2.27 Å and 1 N at 2.56 Å. A 3-fold site of O is empty, 2.14 Å from the N and 3.93 Å from the Sc. Those two atoms are 2.56 Å apart. Its largest moments, in μB, are 0.64 on N, 0.17 on O and 0.12 on O.", "energy_eV": {"HSE06": 13768.198}, "of_which_Kumagai_Oba_correction_eV": 0.51, "nearest_atoms": ["N 0.67 0.56 -0.03", "Sc -1.55 0.67 1.23", "O 0.52 -0.23 1.03", "O 0.16 1.77 0.27", "O -2.93 1.85 2.16", "O -2.42 -0.83 2.36", "O -0.52 1.38 2.92", "O -1.97 -0.80 -0.27", "O -2.35 1.79 -0.48", "Hf 2.13 0.47 -1.97", "O 2.93 -0.81 -0.37", "Hf -1.07 -2.38 -1.50", "Hf 1.74 -2.09 0.79", "O -0.06 -2.81 0.32", "O 1.18 -0.57 -3.50", "O 0.41 1.53 -2.32", "O 2.82 1.84 -0.51", "O 0.36 -3.65 -2.20", "O -1.50 -0.85 -2.84", "O 2.67 -3.42 -0.48", "O 2.27 1.84 2.10"], "next_state_found": {"method": "HSE06", "higher_by_eV": {"HSE06": 0.08}, "net_spin_μB": 1, "structure": "One N lies between the sites, with 2 O at 1.33 to 1.34 Å, 1 Sc at 2.36 Å and 2 Hf at 2.49 to 2.75 Å. One Sc lies 0.33 Å from a 7-fold site of Hf, with 6 O at 2.04 to 2.25 Å and 1 N at 2.36 Å. One O lies between the sites, with 1 N at 1.34 Å, 6 O at 2.24 to 2.85 Å and 2 Hf at 2.26 to 2.28 Å. A 3-fold site of O is empty, 1.04 Å from the N, 2.31 Å from the Sc and 1.93 Å from the O. A 3-fold site of O is empty, 2.35 Å from the N, 3.98 Å from the Sc and 1.04 Å from the O. The two empty sites are 2.79 Å apart. Its largest moments, in μB, are 0.55 on N, 0.19 on O and 0.15 on O."}}, {"method": "HSE06", "charge": 2, "stable_for_fermi_levels_eV": [1.5, 1.63], "net_spin_μB": 0, "structure": "One Sc lies 0.37 Å from a 7-fold site of Hf, with 6 O at 2.02 to 2.42 Å and 1 N at 2.06 Å. One N lies between the sites, with 2 O at 1.44 to 1.45 Å, 1 Sc at 2.06 Å and 2 Hf at 2.35 to 2.77 Å. A 3-fold site of O is empty, 2.33 Å from the Sc and 1.00 Å from the N. Those two atoms are 2.06 Å apart.", "energy_eV": {"HSE06": 13769.694}, "of_which_Kumagai_Oba_correction_eV": 0.117, "nearest_atoms": ["Sc -1.08 -0.92 0.16", "N 0.64 0.19 0.33", "O 1.03 -1.19 0.30", "O 0.31 0.28 1.74", "O -1.48 -2.32 -1.25", "O -1.87 -2.36 1.44", "O -2.32 0.36 1.26", "O -1.79 0.29 -1.42", "Hf 2.27 1.82 -0.13", "Hf -0.38 1.42 -2.49", "O 1.36 2.36 -1.97", "O 2.96 0.37 1.25", "O 0.84 -0.13 -3.03", "O 0.94 3.20 0.55", "Hf 1.82 -1.17 2.43", "O -1.36 2.91 -1.20", "O 3.24 0.27 -1.39"], "next_state_found": {"method": "HSE06", "higher_by_eV": {"HSE06": 0.09}, "net_spin_μB": 2, "structure": "One N lies between the sites, with 1 O at 1.25 Å, 1 Sc at 2.30 Å and 1 Hf at 2.34 Å. One Sc lies 0.33 Å from a 7-fold site of Hf, with 6 O at 1.98 to 2.44 Å and 1 N at 2.30 Å. A 3-fold site of O is empty, 1.03 Å from the N and 2.34 Å from the Sc. Those two atoms are 2.30 Å apart. Its largest moments, in μB, are 1.27 on N and 0.48 on O."}}, {"method": "HSE06", "charge": 1, "stable_for_fermi_levels_eV": [1.63, 2.13], "net_spin_μB": 1, "structure": "One N lies 0.86 Å from a 3-fold site of O, with 1 O at 1.38 Å, 1 Sc at 2.12 Å and 1 Hf at 2.22 Å. One Sc lies on a 7-fold site of Hf, with 6 O at 2.05 to 2.26 Å and 1 N at 2.12 Å. Those two atoms are 2.12 Å apart. Its largest moments, in μB, are 0.78 on N and 0.12 on O.", "energy_eV": {"HSE06": 13771.326}, "of_which_Kumagai_Oba_correction_eV": -0.031, "nearest_atoms": ["N 0.66 -0.82 0.09", "Sc -0.66 0.82 -0.09", "O 0.51 -0.42 1.40", "O -1.24 2.18 -1.51", "O 1.19 1.74 0.25", "O -1.65 2.22 1.16", "O -2.07 -0.47 0.98", "O -1.55 -0.41 -1.70", "Hf 2.48 -2.00 -0.41", "O 3.12 -0.48 0.92", "O 1.22 -3.48 0.23"], "next_state_found": {"method": "HSE06", "higher_by_eV": {"HSE06": 0.05}, "net_spin_μB": 1, "structure": "One N lies 0.70 Å from a 3-fold site of O, with 1 O at 1.36 Å, 2 Hf at 2.22 to 2.24 Å and 1 Sc at 2.38 Å. One Sc lies on a 7-fold site of Hf, with 6 O at 2.02 to 2.20 Å and 1 N at 2.38 Å. Those two atoms are 2.38 Å apart. Of the host's other atoms, these have drawn apart: Hf–O from 2.14 to 3.13 Å. Its largest moments, in μB, are 0.67 on N and 0.17 on O."}}, {"method": "HSE06", "charge": 0, "stable_for_fermi_levels_eV": null, "net_spin_μB": 0, "structure": "One N lies 0.64 Å from a 3-fold site of O, with 1 O at 1.48 Å, 2 Hf at 2.13 to 2.14 Å and 1 Sc at 2.17 Å. One Sc lies on a 7-fold site of Hf, with 6 O at 2.05 to 2.24 Å and 1 N at 2.17 Å. Those two atoms are 2.17 Å apart. Of the host's other atoms, these have drawn apart: Hf–O from 2.14 to 2.98 Å.", "energy_eV": {"HSE06": 13773.529}, "of_which_Kumagai_Oba_correction_eV": 0}, {"method": "HSE06", "charge": -1, "stable_for_fermi_levels_eV": null, "net_spin_μB": 1, "structure": "One N lies on a 4-fold site of O, with 3 Hf at 2.13 to 2.18 Å, 1 Sc at 2.52 Å and 5 O at 2.62 to 2.74 Å. One Sc lies on a 7-fold site of Hf, with 6 O at 2.01 to 2.24 Å and 1 N at 2.52 Å. Those two atoms are 2.53 Å apart. Its largest moments, in μB, are 0.80 on N.", "energy_eV": {"HSE06": 13775.707}, "of_which_Kumagai_Oba_correction_eV": 0.22}, {"method": "HSE06", "charge": -2, "stable_for_fermi_levels_eV": [2.13, 5.69], "net_spin_μB": 0, "structure": "One N lies on a 4-fold site of O, with 3 Hf at 2.07 to 2.14 Å, 1 Sc at 2.19 Å and 2 O at 2.57 to 2.61 Å. One Sc lies on a 7-fold site of Hf, with 6 O at 2.07 to 2.36 Å and 1 N at 2.19 Å. Those two atoms are 2.19 Å apart.", "energy_eV": {"HSE06": 13777.709}, "of_which_Kumagai_Oba_correction_eV": 0.612, "nearest_atoms": ["N -0.55 0.76 0.57", "Sc 0.55 -0.76 -0.57", "O 2.33 0.26 -0.33", "Hf 0.10 2.16 1.95", "Hf -2.03 -0.36 1.51", "O 1.73 -2.35 -1.35", "Hf -1.60 1.73 -1.02", "O 1.34 -1.51 1.30", "O -0.09 0.66 -2.10", "O -1.04 -1.99 0.39", "O -0.62 -1.89 -2.28", "O -2.90 0.29 -0.34", "O -1.02 3.32 0.34", "O -0.96 0.65 3.24", "O 1.86 1.12 2.29"]}], "search": {"charges_tried": [-4, -3, -2, -1, 0, 1, 2, 3, 4, 5, 6, 7, 8], "r2SCAN_relaxations_in_the_small_cell": 718, "r2SCAN_relaxations_in_the_main_cell": 76, "HSE06_relaxations": 47}, "host_crystal": {"lattice": "relaxed in r²SCAN", "primitive_cell_Å": ["5.1140 0.0000 -0.0063", "0.0000 5.1815 0.0000", "-0.8642 0.0000 5.2243"], "atoms_Å": ["Hf 0.8923 0.2168 1.5230", "Hf 3.3574 4.9648 3.6950", "Hf 3.7896 2.8075 1.0828", "Hf 0.4602 2.3740 4.1351", "O -0.1845 3.8465 2.7241", "O 4.4343 1.3350 2.4938", "O 4.0022 1.2557 5.1060", "O 0.2476 3.9258 0.1120", "O 1.6318 0.8613 3.4243", "O 2.6180 4.3202 1.7937", "O 2.1859 3.4521 4.4058", "O 2.0639 1.7294 0.8121"], "static_permittivity_in_r2SCAN_xx_yy_zz": [19.8, 18.3, 15.0], "supercells": {"small": {"atoms": 96, "nearest_image_Å": 10.6}, "main": {"atoms": 144, "nearest_image_Å": 12.4, "matrix": [[-1, 2, -1], [1, 2, 1], [2, -1, -1]], "k_point": [0.23, -0.23, -0.208]}, "large": {"atoms": 288, "nearest_image_Å": 15.9}}}, "notes_on_the_results": {"notes_with_values_in_HSE06_unless_they_name_another_method": ["N_O–Sc_Hf(+4) has rearranged so that its parts' sites are 3.73 Å apart, against 2.04 Å for the nearest such sites, so its binding and levels aren't those of a plain pair on nearest sites. One on neighbouring sites was 0.26 eV higher.", "N_O–Sc_Hf(+3) has rearranged so that its parts' sites are 3.73 Å apart, against 2.04 Å for the nearest such sites, so its binding and levels aren't those of a plain pair on nearest sites. One on neighbouring sites was 0.08 eV higher.", "N_O–Sc_Hf(+2) has another spin within 0.1 eV, so its spin is undecided.", "N_O(+6) has more of the host's atoms off their sites than at -1, so its further carriers may be held by the rearranged host as much as by the defect.", "N_O(+6) has a charge correction of 3.3 eV, so its energy is less sure.", "N_O(+6) fits a point charge poorly, so its correction may be off by 0.2 eV, by a rough estimate.", "N_O(+5) fits a point charge poorly, so its correction may be off by 0.2 eV, by a rough estimate.", "N_O(+3) has more of the host's atoms off their sites than at -1, so its further carriers may be held by the rearranged host as much as by the defect.", "Sc_Hf(+1) has a state in which atoms of the host have joined or left their sites to take the further holes, which isn't counted. It would lie under the less positive charges for a Fermi level below 0.90 eV. The state that is given lies 0.98 eV above it.", "Sc_Hf(+2) has a state in which atoms of the host have joined or left their sites to take the further holes, which isn't counted. It would lie under the less positive charges for a Fermi level below 0.68 eV.", "In HSE06 the host traps a hole by itself, 0.10 eV from the band's edge, so a further one that a defect holds no more than 0.05 eV deeper isn't counted."]}, "run_times": ["search of many r²SCAN relaxations, four at a time, in the small cell, 15 runs (96 atoms): 1,435 to 7,685 s each on 16 vCPUs (AMD EPYC, Intel Xeon).", "r²SCAN relaxation, in the main cell, 85 runs: 74 to 1,033 s each on 8 vCPUs (AMD EPYC, Intel Xeon).", "HSE06 band edges, in the primitive cell (12 atoms): 17 s on 32 vCPUs (AMD EPYC).", "r²SCAN band edges, in the primitive cell, 2 runs (12 atoms): 8 to 42 s each on 32 vCPUs (AMD EPYC).", "HSE06 relaxation, in the main cell, 48 runs: 7 to 36 s each on one H100.", "r²SCAN relaxation, in the large cell: 94 s on 32 vCPUs (AMD EPYC).", "r²SCAN relaxation, in the large cell, 6 runs: 7 to 16 s each on one H100.", "PBE0 relaxation, in the main cell, 7 runs: 6 to 13 s each on one H100.", "PBE0 band edges, in the primitive cell (12 atoms): 15 s on 32 vCPUs (AMD EPYC)."]}